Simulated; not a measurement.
{"formula": "V4W3Cr2", "space_group": "C2/m", "property": "plasma frequency and Fermi velocity", "method": {"name": "r²SCAN", "program": "The DFT code and BoltzTraP2 26.3.1", "known_error": "In our tests on 28 metals, its plasma frequencies missed the measured ones by 13% in the median and were mostly too high, most of all in the magnets Fe and FeSn, at 1.7 and 2.6 times the measured."}, "notes": ["BoltzTraP2 interpolated the bands from 3682 irreducible k-points. The sums over the Fermi surface are at 300 K, without spin–orbit coupling. The plasma frequency is Drude's, unscreened. All electrons are taken to have one mean free path λ, which isn't calculated. Correlations that make electrons heavier are left out.", "The remaining notes are on the crystal's structure and ground state.", "r²SCAN puts the magnetic metals Cr, Fe and Co too low in energy beside many of their compounds, so one that has been made can seem unstable, most of all where that element is among its competing phases."], "structure": {"cell": {"a": 9.041, "b": 4.242, "c": 6.562, "beta": 102.31}, "sites": [["V", "4i", 0.1156, 0, 0.6635], ["V", "4i", 0.3311, 0, 0.0059], ["W", "2a", 0, 0, 0], ["W", "4i", 0.439, 0, 0.6643], ["Cr", "4i", 0.2229, 0, 0.3333]], "relaxed_in": "r²SCAN", "starting_structure": "a calculated one from the Alexandria database"}, "values": {"plasma_frequency_eV": 5.65, "rms_fermi_velocity_1e5_m_per_s": 4.73, "resistivity_times_mean_free_path_1e-16_ohm_m2": 8.07, "lowest_plasma_frequency_eV": 5.43, "highest_plasma_frequency_eV": 5.97, "resistivity_times_mean_free_path_along_best_axis_1e-16_ohm_m2": 7.45, "resistivity_times_mean_free_path_along_worst_axis_1e-16_ohm_m2": 8.67}, "ground_state": {"method": "r²SCAN", "program": "dft", "energy_above_hull_meV_per_atom": 53, "magnetic_order": "none"}, "notes_on_the_results": {"notes": ["The plasma frequency is 5.97 eV along b, 5.54 at 18° from the normal to the bc plane and 5.43 at 18° from c, with a root mean square of 5.65. On their own k-mesh, these sums have 0.75 states per eV and atom at the Fermi level.", "The resistivity times λ is 7.45 × 10⁻¹⁶ Ω m² along b, 8.17 at 20° from the normal to the bc plane and 8.67 at 20° from c, with a harmonic mean of 8.07."]}, "run_times": {"this_property": ["r²SCAN single point with band energies, 9 runs (9 atoms, 400 k-points): from 12 s (bands at 181 k-points) to 30 s (bands at 1,228 k-points) on 16 vCPUs (AMD EPYC), summing to 2.8 min.", "BoltzTraP2, band interpolation and Boltzmann transport, 3 runs (9 atoms, 9 bands): from 6 s (181 irreducible k-points) to 12 s (1,326 irreducible k-points) on 4 vCPUs, summing to 25 s.", "BoltzTraP2, band interpolation and Boltzmann transport (9 atoms, 9 bands, 3,682 irreducible k-points): 58 s on 32 vCPUs (AMD EPYC).", "Together these used 78 vCPU-minutes."]}}